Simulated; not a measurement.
{"step": "Ir(cod)(Cp)* + O* → Ir(cod)* + cyclo[CH(O)CHCHCHCH]*", "covered_by": "O*, 14 in the cell, or 7.7 a nm²", "abbreviations": {"cod": "1,5-cyclooctadiene, C8H12", "Cp": "cyclopentadienyl, C5H5"}, "face": "Ir(211)", "about": "Part of a network of reactions for the thermal atomic layer deposition of Ir on itself. The slab was cut from the crystal at rev-vdW-DF2's lattice (a = 3.859 Å), and is 8.5 Å thick, with its lowest 50% of atoms held. It has (111) terraces three atoms wide, between (100) steps. In rev-vdW-DF2's tests of this slab with Cl, CO and an adatom, a finer k-mesh than the energies' moved an energy of adsorption by up to 0.008 eV (0.4%), a wider cell (where the site was the same) by 0.009 eV (0.5%), and more held layers by 0.02 eV (1.2%), where the percentages are of those energies' mean size.", "method": "Plane-wave PAW DFT in our DFT code. rev-vdW-DF2 made the structures and vibrations, from starts that learned potentials proposed, and r²SCAN+rVV10, optB88-vdW and RPBE are single points on those structures. optB88-vdW is close kin to rev-vdW-DF2, so their agreement shows little. RPBE has no dispersion, so it binds large fragments too weakly, to the slab and to each other. A star marks what is adsorbed. Energies are electronic, with no zero-point energy unless they say so. PET-MAD ran with D3 dispersion. The slab is Ir120, with its lowest 60 atoms held, in a cell of 1.82 nm² by 30 Å, with a dipole correction. Its k-mesh is 2×2 shifted for structures and 2×2 shifted for energies, which are extrapolated from a Gaussian smearing of 0.2 eV. Each energy had a search for lower electronic states. rev-vdW-DF2's also tested for a magnet, and the other methods have spin only where it found one. In a bond or a structure the slab's atoms are marked (s) and the layer's (l), and z is from the slab's highest atom under the layer alone. Atoms count as bonded within 1.22 times the sum of their covalent radii plus 0.1 Å, and hollows of different stacking aren't told apart. Wavenumbers are with the slab held still, so by the reduced mass the stretch of a bond to one of its atoms is too low, by up to about half where that atom is much the lighter. The layer is held still too, so the stretch of a heavy atom's bond to one of its light atoms can be several times too low. The layer's copies are spectators, and whatever the equation names is added to them. Every structure has that same count, which stay whole on the slab but are arranged anew, and its energy is taken against the layer alone, as its own search arranged it, which needn't be the lowest way. What is added can squeeze the spectators into the rest of a small cell, which can cost more than on a wide face at this coverage. Only a metal atom that is added, bare or in a complex, may bond to spectators, and not if one of its ligands is their like. Any other bond to one counts as another species, and so as another step. Whether such a layer would form, or last at a process's temperature, isn't tested here. Each reactant and product is at its lowest found, in a cell of its own with the whole layer. But Ir(cod)(Cp)* was sought by landing the free molecule, so a lower form may lie behind a barrier. A path may pass through such a form, and the values still count from the given one.", "the_layer_alone_in_rev-vdW-DF2": {"copies_by_their_bonds": {"O to 2 Ir": 10, "O to 3 Ir": 4}}, "search": "The learned potential PET-MAD began 64 scans, and refined the lowest. A further search put DFT's top on the clean face among the spectators. DFT tried only the lowest few paths, and a lower one may exist. Moves between sites, of the spectators too, are taken to be faster than the step.", "known_errors": ["Against 15 barriers of small molecules on Ru, Rh, Ir and NiAl, derived from measurements (three are those of functionals that match molecular beams, one of them RPBE), the mean absolute error was 0.41 eV (46% of the mean size) in rev-vdW-DF2, 0.50 (55%) in r²SCAN+rVV10, 0.35 (39%) in optB88-vdW and 0.16 (18%) in RPBE. On average rev-vdW-DF2 put the 7 from the gas 0.56 eV (77%) too low, the 5 splittings on the surface 0.29 eV (31%) too low and the 3 recombinations 0.28 eV (22%) too high. In rev-vdW-DF2, 29 differences between them of over 0.2 eV (0.87 on average) were 58% off, and 86% had the right sign. So rev-vdW-DF2 missed our pass mark (0.2 eV and 25%, with differences under 50% off and 85% right in sign). RPBE met it. Trends between faces are barely tested. No measured case had a halogen, a precursor or a large ligand, or was on Mo or a silicide.", "In all 26 whole reactions that were checked against tabulated enthalpies (of metal halides, carbonyls and RuO₄), all four methods put the way from the gaseous precursor to the film too far uphill, by a mean 1.6 to 1.9 eV a molecule (47% to 57% of the mean size). Their spread doesn't show this error, and how it's shared among the steps is unknown.", "That check is of clean faces. Among spectators only two values were checked, water's binding among O on Ru and CO's barrier to burning among O on Rh (with 0.44 of a layer, against the measured 0.5), and the mean absolute error was 0.18 eV (20% of the mean size) in rev-vdW-DF2, 0.33 (37%) in r²SCAN+rVV10, 0.18 (21%) in optB88-vdW and 0.27 (30%) in RPBE. These are too few for a pass.", "A lower arrangement may exist. A fragment that is no step's reactant has seldom had such a start.", "Of 161 random states and tops on covered faces, a search twice as long from another seed found one lower by over 0.1 eV for 29 (18%), by 1.12 eV at most, and only a higher one for 25. It found one for 1 of the 2 that had none.", "In 14 random cases with no spin in the narrower cells, VASP's r²SCAN+rVV10 gave the saddles' heights over their two ends within 0.008 eV of this program's on average (1.0% of their mean size), and 0.04 eV at worst."], "outcome": "On the lowest proposed path DFT couldn't converge this step's saddle, so the barrier is only an estimate, which may be too high or too low. The top is no stationary point: DFT relaxed it with its reacting coordinates held where PET-MAD's path was highest, and with springs on any other bond within the adsorbate that was about to part. Its distances from the slab were held too, as a first relaxation slid away from that point or was otherwise unsound. ", "in_rev-vdW-DF2": {"apart": {"Ir(cod)(Cp)*": "C to 1 Ir", "O*": "O to 3 Ir"}, "at_the_top": {"bonds_to_the_slab_Å": {"O32–Ir(s)": [1.93, 1.96]}, "own_bonds_Å": {"Ir1–C2": 2.12, "Ir1–C4": 2.12, "C2–C4": 1.44, "C4–C6": 1.52, "C6–C9": 1.53, "Ir1–C12": 2.17, "C9–C12": 1.51, "Ir1–C14": 2.18, "C12–C14": 1.43, "C14–C16": 1.52, "C2–C19": 1.51, "C16–C19": 1.53, "Ir1–C22": 2.32, "Ir1–C24": 2.28, "C22–C24": 1.44, "Ir1–C26": 2.31, "C24–C26": 1.45, "Ir1–C28": 2.4, "C26–C28": 1.42, "Ir1–C30": 2.38, "C22–C30": 1.43, "C28–C30": 1.46}, "bader_charge_e": -0.05, "bader_charges_e": {"Ir1": 0.56, "C2": -0.07, "C4": -0.08, "C6": 0.06, "C9": 0.05, "C12": -0.12, "C14": -0.1, "C16": 0.05, "C19": 0.06, "C22": -0.09, "C24": -0.09, "C26": -0.06, "C28": -0.06, "C30": -0.08, "O32": -0.73}, "work_function_eV": {"the_layer_alone": 6.82, "with_it": 5.17}, "wavenumbers_cm-1": "54i 21 26 38 47 79 91 121 155 163 167 178 208 215 241 271 286 308 368 382 450 457 495 501 547 555 569 610 668 684 705 779 790 794 799 805 808 819 840 845 863 876 895 897 910 961 967 975 995 997 1007 1024 1029 1054 1080 1082 1131 1153 1165 1192 1207 1227 1230 1278 1288 1292 1300 1306 1317 1327 1353 1369 1401 1407 1414 1425 1429 1435 1462 2861 2907 2922 2954 2956 2963 2965 2969 2991 3005 3007 3019 3135 3142 3153 3162 3232", "to_the_nearest_spectators_Å": ["H10–O(l) 2.51", "H17–O(l) 2.64", "C26–O(l) 2.66"]}}, "notes": ["Ir(cod)(Cp)* is bound differently on the clean face (Ir to 5 Ir; C to 1 Ir (×5)), so the two faces' values are of unlike states.", "Some of the clean face's values are from a cell of another width.", "The two faces' tops are bound in unlike ways, so their difference includes a change of path."], "doubts": ["Some of these results are doubtful; see the notes after them."], "notes_on_the_results": {"doubts": ["Ir(cod)(Cp)* on the clean face has a ring that lies on the slab, and holds its Ir by only one carbon, so it's well on the way to splitting.", "On the clean face, the new bond has already formed in the minimum before the top. DFT didn't follow the way there, so the barrier may be too low."]}, "run_times": ["a search for a fragment's layers with the learned potential PET-MAD (158 atoms): 4,424 s on 16 vCPUs (AMD EPYC).", "anneals by molecular dynamics, and relaxations with a learned potential, and not DFT (134 atoms): 85 s on one shared H100.", "relaxations with a learned potential, and not DFT (134 atoms): 1 s on one shared H100.", "rev-vdW-DF2 relaxation of a slab in our DFT code, 4 runs (134 atoms): 183 to 268 s each on 16 vCPUs (AMD EPYC, Intel Xeon).", "rev-vdW-DF2 single point on a slab in our DFT code, with a search for lower electronic states, 4 runs (134 to 166 atoms): 190 to 1,810 s each on 16 vCPUs (AMD EPYC, Intel Xeon).", "a search for a fragment's poses with the learned potential PET-MAD (151 atoms): 768 s on 16 vCPUs (AMD EPYC).", "a search for a step's saddles with the learned potential PET-MAD, 3 runs (152 to 166 atoms): 888 to 7,151 s each on 16 vCPUs (AMD EPYC).", "a search for a fragment's poses among spectators with the learned potential PET-MAD (165 atoms): 1,190 s on 16 vCPUs (Intel Xeon).", "rev-vdW-DF2 search for a saddle and its ends in our DFT code, with the learned potential PET-MAD choosing the steps (166 atoms): 19,395 s on 16 vCPUs (Intel Xeon).", "r²SCAN+rVV10 single point on a slab in our DFT code, with a search for lower electronic states, 2 runs (134 to 166 atoms): 493 to 558 s each on 16 vCPUs (Intel Xeon).", "optB88-vdW single point on a slab in our DFT code, with a search for lower electronic states, 2 runs (134 to 166 atoms): 197 to 206 s each on 16 vCPUs (AMD EPYC, Intel Xeon).", "RPBE single point on a slab in our DFT code, with a search for lower electronic states, 2 runs (134 to 166 atoms): 96 to 120 s each on 16 vCPUs (AMD EPYC, Intel Xeon).", "rev-vdW-DF2 relaxation of a held top in our DFT code, with the learned potential PET-MAD choosing the steps (166 atoms): 577 s on 16 vCPUs (Intel Xeon).", "rev-vdW-DF2 force constants of an adsorbate by finite differences in our DFT code, 6 runs (166 atoms): 1,575 to 4,565 s each on 16 vCPUs (AMD EPYC, Intel Xeon)."]}